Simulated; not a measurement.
{"material": "Pm-3m HfRu(100) on Pm-3n Mo₃Ge(100)", "family": "joints between two conductors", "design": {"substrate": "Mo3Ge", "film": "HfRu", "fit": 1}, "method": "One abrupt interface between two stoichiometric slabs in vacuum, at 0 K, with the film strained to the substrate. Indices are on the axes of each space group's standard setting. Each crystal was relaxed beforehand in r²SCAN+rVV10 in VASP. The learned potential PET-MAD ranked its faces and endings, and with D3 chose the arrangement, and but for magnetic metals and some other magnets set the film's thinning and inner displacements and each slab's far face, which DFT holds as they are. r²SCAN+rVV10 in our DFT code (PAW, 480 eV, dipole correction) relaxed up to 6 Å on each side of the interface, and the same atoms of each slab alone, for up to three pairs of endings. The values are those of the pair with the highest work of separation less the cost of its two cuts, which is the potential's less what the bare slabs gain in DFT.", "check_against_measurements": {"summary": "The works were compared with published values for 30 pairs. The 6 pairs of solid elements, whose values rest on estimated surface energies, were 0.27 J/m² off (root mean square), but the 24 of a metal on a carbide, nitride or boride, mostly measured as liquid drops and then raised by 28% (the median by which the solid metals' calculated surface energies exceed their liquids' measured surface tensions), were 1.3 J/m² too high on average, and their differences hardly beat predicting none (1.15 against 1.26 J/m²). The work functions of 41 faces, nearly all of elements, were 0.31 eV off, and 0.11 eV too low on average. Works between other compounds, and the distance, are unchecked. About a fifth of the library was added after this comparison: most of its magnets, ordered alloys and semimetals, every crystal of over 24 atoms, and those with Pr, Nd or a noble gas.", "properties": {"work of separation": {"bar": "missed, with an error in a change of 1.18 J/m², against a bar of 0.45 and 1.44 for predicting no change", "least_change_taken_as_resolved": "1.45 J/m²"}, "contact potential": {"bar": "missed, with an error in a change of 0.41 eV, against a bar of 0.30 and 0.82 for predicting no change", "least_change_taken_as_resolved": "0.45 eV"}}}, "warnings": ["Nothing tests how far the two crystals would react in time, or whether this interface could be grown. Other faces, endings or oxygen contents can give very different values."], "caution": "Some of these results are doubtful; see the notes after them.", "substrate": {"formula": "Mo3Ge", "space_group": "Pm-3n", "lattice_lengths_A": [4.932, 4.932, 4.932], "face": "(100)", "cells_in_the_ending": 1, "outer_planes_before_relaxing": "Mo, Mo₂Ge at 1.2 Å, Mo at 2.5 Å", "on_the_relaxed_bare_face": "each element's outermost atom lies at a depth of 0.0 Å for Mo and 0.9 Å for Ge", "bare_work_function_eV": 4.06}, "film": {"formula": "HfRu", "space_group": "Pm-3m", "lattice_lengths_A": [3.219, 3.219, 3.219], "face": "(100)", "cells_in_the_ending": 1, "outer_planes_before_relaxing": "Ru, Hf at 1.6 Å", "on_the_relaxed_bare_face": "each element's outermost atom lies at a depth of 0.0 Å for Ru and 1.4 Å for Hf", "note": "The lattice lengths are the unstrained crystal's, and the bare levels the strained film's.", "bare_work_function_eV": 3.92}, "fit": "5 cells of HfRu(100) on 2 of Mo₃Ge(100), with [02-1] along [011], in 48.6 Å² and 80 atoms; the film is strained by −3.1% and −3.1% in the plane and +2.1% along its normal", "values": {"work_of_separation_J_per_m2": 4.72, "shortest_distance_across_A": 2.38, "contact_potential_eV": -0.14}, "standard_errors": {}, "definitions": {"work_of_separation_J_per_m2": "The energy to part the interface into two relaxed slabs, with the film still strained.", "shortest_distance_across_A": "The shortest distance between an atom of the substrate and one of the film.", "contact_potential_eV": "The film's work function less the substrate's, on the bare faces that join."}, "search": ["the learned potential PET-MAD, with D3's dispersion, relaxed 32 placings of 4 pairs of endings, and has a work of separation of 5.28 J/m² for this one", "Mo₃Ge ends, before relaxing and in one cell of its face, in Mo, Mo₂Ge at 1.2 Å, Mo at 2.5 Å", "HfRu ends, before relaxing and in one cell of its face, in Ru, Hf at 1.6 Å"], "other_endings": ["in the same DFT with Mo₃Ge ending in Mo₂Ge, Mo at 1.2 Å, Mo₂Ge at 2.5 Å, which ranks 0.39 J/m² behind: contact potential −0.75 eV and work of separation 4.33 J/m², with a bare work function of 4.66 eV for Mo₃Ge and Ru–Ge nearest across (its joined cell's furthest atom, of Mo, moved 0.21 Å)", "in the same DFT with HfRu ending in Hf, Ru at 1.6 Å, which ranks 0.61 J/m² behind: contact potential +0.53 eV and work of separation 4.08 J/m², with a bare work function of 4.59 eV for HfRu and Hf–Mo nearest across (its joined cell's furthest atom, of Hf, moved 0.42 Å)"], "bonding": "shortest distance across 2.38 Å (Ru–Mo, the film's atom first); contacts within 1.17 times their covalent radii and 0.7 Å of both atoms' shortest: Ru–Mo 37.0 per nm² at 2.38–3.02 Å, Ru–Ge 8.2 per nm² at 2.53–2.62 Å, Hf–Mo 4.1 per nm² at 2.90–2.92 Å", "structure": {"cell_A": [[4.932, 4.932, 0.0], [-4.932, 4.932, 0.0], [0.0, 0.0, 38.4]], "symbols": "Mo Mo Ge Mo Mo Mo Ge Mo Mo Mo Ge Mo Mo Mo Ge Mo Mo Mo Ge Mo Mo Mo Ge Mo Mo Mo Ge Mo Mo Mo Ge Mo Mo Mo Ge Mo Mo Mo Ge Mo Hf Ru Hf Ru Hf Ru Hf Ru Hf Ru Hf Ru Hf Ru Hf Ru Hf Ru Hf Ru Hf Ru Hf Ru Hf Ru Hf Ru Hf Ru Hf Ru Hf Ru Hf Ru Hf Ru Hf Ru", "substrate_atoms": 40, "positions_from_the_learned_potential_A": [[-3.69, 4.93, 7.54], [-1.24, 4.93, 7.54], [2.47, 2.47, 7.32], [0.0, 2.47, 8.33], [-2.46, 6.17, 9.75], [2.47, 3.7, 9.75], [-4.93, 4.93, 9.81], [-0.0, 2.47, 10.89], [-3.7, 4.93, 12.17], [-1.23, 4.93, 12.17], [2.47, 2.47, 12.17], [0.0, 2.48, 13.4], [-2.46, 6.16, 14.61], [2.46, 3.7, 14.6], [-4.92, 4.94, 14.58], [0.02, 2.48, 15.92], [-3.72, 4.95, 17.02], [-1.23, 4.91, 17.14], [2.44, 2.45, 17.06], [0.2, 2.55, 18.49], [1.24, 4.93, 7.54], [3.69, 4.93, 7.54], [-2.47, 2.47, 7.32], [0.0, 7.4, 8.33], [2.47, 6.17, 9.75], [-2.47, 3.7, 9.75], [0.0, 4.93, 9.81], [-0.0, 7.4, 10.89], [1.23, 4.93, 12.17], [3.7, 4.93, 12.17], [-2.47, 2.47, 12.17], [0.0, 7.39, 13.39], [2.47, 6.16, 14.59], [-2.47, 3.71, 14.59], [-0.01, 4.93, 14.65], [-0.04, 7.38, 15.88], [1.24, 4.97, 17.06], [3.72, 4.9, 16.93], [-2.48, 2.5, 16.92], [-0.23, 7.36, 18.39], [-4.75, 4.99, 31.08], [1.17, 7.94, 29.46], [-4.75, 4.99, 27.75], [1.16, 7.95, 26.11], [-4.75, 4.99, 24.39], [1.16, 7.97, 22.83], [-4.81, 5.02, 20.68], [-3.22, 3.42, 19.18], [-1.79, 4.01, 31.08], [-0.81, 2.03, 29.46], [-1.79, 4.0, 27.75], [-0.81, 2.03, 26.11], [-1.8, 4.0, 24.45], [-0.8, 2.01, 22.86], [-1.74, 4.0, 21.16], [3.16, 6.32, 19.04], [-0.8, 6.97, 31.08], [0.18, 4.98, 29.46], [-0.81, 6.96, 27.75], [0.18, 4.99, 26.11], [-0.81, 6.97, 24.45], [0.17, 4.99, 22.86], [-0.77, 7.04, 21.18], [0.2, 5.05, 19.65], [2.16, 5.98, 31.08], [3.14, 4.0, 29.46], [2.15, 5.97, 27.75], [3.14, 4.0, 26.11], [2.15, 5.97, 24.49], [3.14, 3.99, 22.83], [2.13, 5.95, 21.31], [2.69, 3.83, 19.22], [1.17, 3.02, 31.08], [-2.78, 5.97, 29.46], [1.17, 3.01, 27.75], [-2.78, 5.97, 26.11], [1.16, 3.0, 24.46], [-2.77, 5.96, 22.76], [1.15, 2.96, 21.21], [-2.58, 6.02, 19.37]], "relaxed_positions_A": [[-3.69, 4.93, 7.54], [-1.24, 4.93, 7.54], [2.47, 2.47, 7.32], [0.0, 2.47, 8.33], [-2.46, 6.17, 9.75], [2.47, 3.7, 9.75], [-4.93, 4.93, 9.81], [-0.0, 2.47, 10.89], [-3.7, 4.93, 12.17], [-1.23, 4.93, 12.17], [2.47, 2.47, 12.17], [0.01, 2.48, 13.41], [-2.46, 6.19, 14.63], [2.48, 3.68, 14.63], [-4.93, 4.93, 14.58], [0.04, 2.49, 15.92], [-3.73, 4.95, 16.98], [-1.21, 4.91, 17.18], [2.47, 2.46, 17.08], [0.15, 2.48, 18.45], [1.24, 4.93, 7.54], [3.69, 4.93, 7.54], [-2.47, 2.47, 7.32], [0.0, 7.4, 8.33], [2.47, 6.17, 9.75], [-2.47, 3.7, 9.75], [0.0, 4.93, 9.81], [-0.0, 7.4, 10.89], [1.23, 4.93, 12.17], [3.7, 4.93, 12.17], [-2.47, 2.47, 12.17], [-0.0, 7.38, 13.41], [2.48, 6.18, 14.59], [-2.47, 3.69, 14.59], [0.0, 4.93, 14.67], [-0.02, 7.37, 15.91], [1.25, 4.97, 17.14], [3.77, 4.92, 16.99], [-2.46, 2.48, 16.93], [-0.14, 7.42, 18.44], [-4.86, 4.95, 31.13], [1.05, 7.9, 29.51], [-4.86, 4.95, 27.8], [1.05, 7.91, 26.16], [-4.87, 4.95, 24.45], [1.04, 7.93, 22.9], [-4.9, 4.95, 20.69], [-3.07, 3.55, 19.15], [-1.9, 3.97, 31.13], [-0.92, 1.99, 29.51], [-1.91, 3.96, 27.8], [-0.92, 1.99, 26.16], [-1.91, 3.96, 24.52], [-0.91, 1.97, 22.9], [-1.87, 3.97, 21.31], [3.07, 6.31, 19.12], [-0.92, 6.93, 31.13], [0.07, 4.94, 29.51], [-0.92, 6.92, 27.8], [0.06, 4.95, 26.16], [-0.92, 6.93, 24.5], [0.06, 4.94, 22.91], [-0.89, 7.0, 21.21], [0.08, 5.0, 19.67], [2.04, 5.94, 31.13], [3.03, 3.96, 29.51], [2.04, 5.93, 27.8], [3.02, 3.96, 26.16], [2.04, 5.93, 24.53], [3.02, 3.96, 22.85], [1.99, 5.92, 21.35], [2.62, 3.83, 19.26], [1.06, 2.98, 31.13], [-2.89, 5.93, 29.51], [1.05, 2.97, 27.8], [-2.89, 5.93, 26.16], [1.06, 2.96, 24.5], [-2.89, 5.93, 22.84], [1.01, 2.89, 21.21], [-2.59, 6.04, 19.32]], "largest_force_eV_per_A": 0.054}, "notes_on_the_results": {"warnings": ["The joined cell has rearranged, moving an atom of Ru in HfRu by 1.2 Å, and another search could end elsewhere."]}, "run_times": ["structure search with the learned potential PET-MAD and D3 (80 atoms): 157 s on 16 vCPUs (AMD EPYC).", "r²SCAN+rVV10 relaxation of a slab in our DFT code, 7 runs (40 to 80 atoms): 32 to 286 s each on 16 vCPUs (AMD EPYC, Intel Xeon).", "r²SCAN+rVV10 single point of a slab in our DFT code, 7 runs (40 to 80 atoms): 26 to 580 s each on 16 vCPUs (AMD EPYC, Intel Xeon)."]}